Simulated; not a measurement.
{"formula": "Sn4SeS5", "space_group": "C2/m", "property": "orbital make-up of the electronic states", "method": {"name": "r²SCAN+rVV10, with Löwdin's projections of the states", "program": "our DFT code", "known_error": "In our tests on 61 crystals, our DFT code and VASP agreed within 0.05 eV on a centre and 1 point on a share nine times in ten, but another choice of orbitals often changes a share by 10 to 60% of itself, and typically moves a centre by 0.1 eV, or by 0.3 for an early metal's d and 0.7 for a metal's p."}, "notes": ["Our DFT code projects the states on free atoms' orbitals, made orthogonal by Löwdin's method, and our own script averages over energy, so counts and shares are approximate.", "A shell's centre is the mean energy of the middle 80% of its filled states, over all its element's atoms, and its marks are the means around their 10% and 90% points. Its count includes its share of the bonds, so a formally empty shell has one too.", "Energies are from the Fermi level, and states are counted down to −17 eV. A shell may have gaps between its marks, so its centre is a mean and needn't be a level. Weight in a distant band can pull a mark far out, and the centre too.", "Densities of states are of both spins, and are converged to about 5%, except beside narrow peaks and in dips. Those at the Fermi level are averaged over about 0.1 eV, so beside a steep edge they take in its tail.", "The rest of the states lies in shells that aren't named, such as most elements' outer s, or in no orbital, as between the atoms.", "These states are calculated without spin–orbit coupling, which would split Se 4p and Sn 5p."], "structure": {"cell": {"a": 16.766, "b": 3.754, "c": 8.344, "beta": 101.52}, "sites": [["Sn", "4i", 0.1722, 0, 0.0886], ["Sn", "4i", 0.4932, 0, 0.7251], ["Se", "2a", 0, 0, 0], ["S", "2c", 0, 0, 0.5], ["S", "4i", 0.3272, 0, 0.1384], ["S", "4i", 0.3336, 0, 0.701]], "relaxed_in": "r²SCAN+rVV10", "starting_structure": "a calculated one from the Alexandria database"}, "values": {"filled_shells": {"Sn 5s": {"electrons_per_atom": 1.5, "centre_eV": -6.98, "lower_mark_eV": -12.3, "upper_mark_eV": -0.9}, "Sn 5p": {"electrons_per_atom": 1.9, "centre_eV": null, "lower_mark_eV": null, "upper_mark_eV": -2.1}, "Se 4p": {"electrons_per_atom": 4.5, "centre_eV": -3.69, "lower_mark_eV": -7.3, "upper_mark_eV": -1.5}, "S 3p": {"electrons_per_atom": 4.6, "centre_eV": -3.41, "lower_mark_eV": -6.7, "upper_mark_eV": -1.7}}, "states_at_the_fermi_level_per_eV_per_atom": 0.27, "mean_states_per_eV_per_atom_in_ranges_from_the_fermi_level": {"−1.5 to 0 eV": 0.21, "−0.3 to 0 eV": 0.28, "0 to 0.3 eV": 0.26, "0 to 1.5 eV": 0.28}, "shares_at_the_fermi_level_percent": {"S 3p": 42, "Sn 5s": 31, "Sn 5p": 13, "Se 4p": 9, "the rest": 5}, "states_at_the_fermi_level_per_eV_per_atom_of_its_element": {"Sn 5s": 0.21, "Sn 5p": 0.087, "Se 4p": 0.24, "S 3p": 0.23}}, "ground_state": {"method": "r²SCAN+rVV10", "program": "our DFT code", "energy_above_hull_meV_per_atom": 104, "magnetic_order": "none"}, "notes_on_the_results": {"notes": ["Part of Sn 5p lies far down, among the s bands, which pull its lower mark down to −13.9 eV, and can pull its centre too, which comes out at −6.07 eV, so neither is given as a value.", "Within 1.5 eV of the Fermi level the density of states, per eV and atom and averaged over about 0.1 eV, is highest (0.41) at +1.00 eV. It stays above half of that from −0.68 to +1.28 eV. Within 1.5 eV of the Fermi level it is lowest (0.11) at the upper end of that range."]}, "run_times": {"this_property": ["Our DFT code, r²SCAN+rVV10 single point with density of states (10 atoms, 500 k-points, 2,592-point k-mesh for the density of states): 66 s on 16 vCPUs (AMD EPYC)."]}}